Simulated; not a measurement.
{"material": "amorphous SiO₂/largely crystalline HfO₂ with an oxide layer of 75% Y and 25% Sr", "family": "dipole layers between amorphous silica and largely crystalline hafnia", "design": {"dopant": "Sr", "codopant": "Y", "share": 75}, "added_cations_1e14_per_cm2": {"Sr": 1.81, "Y": 5.44}, "method": "Learned potentials made this structure. NEP89 quenched the two films, and PET-MAD relaxed them, and then, with every mass set to 25 u, melted the middle of the stack at 5000 K, held it at 3200 K for 4.5 ps, cooled it to 1400 K in 9 ps and then to 100 K, and relaxed it. r²SCAN at 500 eV (PAW, Γ point, dipole correction) then relaxed it for up to 12 steps, towards 0.12 eV/Å. Atoms tagged 0 stayed where the potentials put them, and those tagged 2 moved as one body. The undoped stacks' and crystalline oxides' values were calculated beforehand in the DFT code, with the same PAW files. A threshold shift is the vacuum step of a blank, which is the same stack with a layer of HfO₂, less this stack's.", "check_against_measurements": "This method missed its check: for six elements, differences between mean shifts were 0.32 V off, where 0.25 was allowed and predicting no change gives 0.44. That supports a large change's direction, and not its size. The other quantities are unchecked. Measured with Sr alone, in other stacks: the most negative of five caps of unknown dose (Kirsch et al., Applied Physics Letters, 2008), whose shifts were 0.25 to 0.6 V in size (Sivasubramani et al., VLSI Symposium 2007). Measured with Y alone, in other stacks: −0.14 V for 0.1 nm of its oxide, and −0.22 V for 0.7 nm (Zheng et al., IEEE Transactions on Electron Devices, 2022).", "limits": "There is no silicon channel, gate metal or fixed charge, and the layer was put at the interface by hand. The potentials have no explicit long-range electrostatics. PET-MAD's energies favour large dipoles more than r²SCAN's do, so it probably exaggerates differences between layers. The slab's free faces can set its gap. The melt's height is fixed by an assumed volume for each oxide, which the added thickness mostly repeats.", "note": "This is one small glass. Its step scatters from glass to glass by 0.6 to 1.2 V, depending on the layer, so only the mean of many is a prediction. A state's shares are as the DFT code divides it among the atoms, and another division would give other shares.", "zero_of_the_shifts": "The blank only adds HfO₂ to HfO₂, which should shift nothing, yet its vacuum step lies 0.26 ± 0.05 V from that of the stack with no layer, for an unknown cause. So the zero of these shifts is unsure by about that much, and those from the blank were mostly more negative than the measured ones.", "threshold_shift_of_all_cells_V": {"mean": -0.587, "standard_error": 0.08, "cells": 128, "mean_from_the_stack_with_no_layer": -0.322}, "r2SCAN": {"vacuum_step_hafnia_less_silica_eV": 0.681, "slab_gap_eV": 3.236, "highest_filled_state_shares": {"Si": 0.0, "O": 0.95, "Hf": 0.05, "Y": 0.0, "Sr": 0.0}, "lowest_empty_state_shares": {"Si": 0.21, "O": 0.73, "Hf": 0.01, "Y": 0.01, "Sr": 0.04}, "threshold_shift_V": -2.614, "largest_force_left_eV_per_angstrom": 0.115, "dopants": {"Sr": {"effective_coordination_number": 3.65, "oxygen_bond_angstrom": 2.469, "share_of_its_oxygens_on_Si": 0.62, "share_of_its_oxygens_on_Hf": 0.25}, "Y": {"effective_coordination_number": 5.29, "oxygen_bond_angstrom": 2.282, "share_of_its_oxygens_on_Si": 0.5, "share_of_its_oxygens_on_Hf": 0.58}}, "Si_O_Si_bridges": 42, "oxygens_on_one_Si": 12, "O_O_bonds": 0}, "structure_from_the_learned_potentials": {"cell_angstrom": [10.5, 10.5, 29.0], "elements": "Si O O O O Si Si O O O Si O Si O O Si Si O Si Si O O O O O O O Si O O Si O O O O O O O Si O Si Si O O Si O Si O O O O Si O O O O Si O O O Si O O Si O O Si O O Si Si Si O Hf Hf O O O O O O O O Hf O Hf O O O O O Hf O Hf O Hf O O O O O Hf Hf O O Hf Hf O O O O O Hf Hf O O O O Hf Hf O O O O Hf Hf O O O O Hf Hf O O Hf Hf O Hf Hf O O O Hf O Y Y Y Y Sr O O O O Y O Sr O O O O Y O O", "tags": "0000010110110111001010101011001011000011011001010110110111100001101001002212221211111122212121211221211122121112221111221221121112222221122122111111111111111111111", "positions_angstrom": [[2.89, 8.423, 5.672], [7.888, 6.806, 6.02], [8.286, 2.009, 6.999], [9.665, 8.575, 5.524], [4.387, 8.602, 5.097], [9.717, 3.598, 12.003], [6.776, 9.222, 8.554], [4.254, 3.602, 9.577], [0.606, 4.382, 12.472], [8.072, 8.752, 7.69], [1.516, 1.99, 14.917], [1.207, 6.911, 12.082], [1.938, 3.24, 6.739], [7.154, 0.04, 9.413], [0.086, 9.17, 11.49], [9.572, 5.305, 9.666], [1.843, 8.073, 8.213], [3.144, 2.26, 6.26], [0.644, 7.825, 10.847], [1.388, 6.0, 6.214], [5.914, 1.98, 10.49], [4.971, 0.527, 5.507], [9.945, 2.225, 11.027], [1.742, 9.541, 5.315], [5.13, 4.206, 15.454], [8.966, 5.626, 8.208], [10.165, 6.763, 10.086], [6.213, 5.411, 15.242], [0.643, 9.047, 7.672], [0.4, 2.81, 6.435], [0.304, 2.393, 9.651], [2.182, 4.626, 5.976], [4.661, 7.309, 11.733], [10.192, 8.442, 18.052], [7.006, 9.18, 5.262], [5.868, 2.868, 5.951], [1.496, 6.551, 7.745], [10.315, 5.756, 5.916], [4.175, 6.961, 13.301], [6.364, 8.108, 9.724], [8.16, 8.385, 6.095], [6.515, 0.514, 10.847], [7.504, 0.533, 12.072], [10.125, 0.452, 6.044], [8.85, 5.644, 6.585], [1.843, 2.276, 10.321], [0.329, 9.528, 6.134], [1.904, 8.178, 9.826], [4.987, 1.571, 8.011], [8.899, 4.751, 11.107], [3.058, 5.634, 13.227], [9.874, 1.693, 7.016], [10.406, 3.945, 9.32], [5.302, 9.907, 11.22], [2.157, 7.042, 5.237], [6.987, 8.284, 12.477], [5.896, 8.305, 11.303], [2.385, 4.899, 10.697], [8.909, 9.894, 14.233], [5.635, 9.435, 7.427], [4.702, 1.822, 6.418], [6.578, 3.609, 8.313], [3.113, 8.473, 7.289], [1.837, 5.412, 12.143], [0.516, 3.219, 15.192], [1.97, 3.516, 8.324], [2.678, 3.607, 9.774], [10.328, 1.296, 8.501], [8.047, 4.34, 6.121], [5.488, 2.678, 9.1], [7.188, 3.207, 6.843], [5.518, 9.542, 5.813], [3.454, 2.071, 22.076], [10.454, 0.6, 23.469], [1.667, 7.306, 17.435], [6.95, 2.07, 22.08], [5.199, 4.558, 23.845], [5.205, 6.999, 23.896], [4.876, 3.358, 20.098], [5.206, 9.807, 23.842], [4.594, 1.333, 16.701], [9.195, 5.75, 18.651], [8.47, 0.296, 19.46], [3.581, 9.802, 19.762], [4.512, 0.436, 14.05], [10.456, 4.636, 19.682], [10.451, 4.598, 21.888], [10.448, 7.322, 22.083], [10.459, 9.849, 21.884], [9.19, 1.276, 16.66], [1.706, 9.804, 23.839], [5.08, 7.425, 17.549], [3.451, 4.599, 21.89], [3.402, 4.778, 19.67], [10.452, 2.073, 22.082], [8.867, 2.029, 18.575], [1.726, 8.928, 20.159], [3.452, 7.319, 22.086], [8.7, 4.558, 23.844], [1.539, 8.823, 16.08], [6.956, 7.318, 22.077], [1.699, 2.169, 18.266], [8.464, 7.171, 17.578], [1.652, 5.915, 19.165], [1.706, 1.746, 23.892], [3.455, 0.6, 23.467], [5.18, 2.153, 18.529], [8.698, 7.002, 23.903], [8.707, 8.447, 20.313], [7.043, 2.604, 17.96], [8.986, 3.256, 20.217], [3.458, 9.844, 21.885], [6.952, 5.852, 23.472], [8.7, 3.188, 22.371], [0.36, 0.809, 18.911], [5.585, 0.42, 19.363], [3.461, 6.613, 16.554], [1.752, 1.186, 16.354], [6.951, 0.602, 23.471], [8.702, 8.438, 22.368], [5.147, 8.6, 20.298], [1.7, 4.554, 23.844], [8.706, 9.811, 23.836], [1.091, 0.866, 13.785], [4.969, 2.171, 15.021], [1.701, 8.435, 22.368], [3.54, 8.81, 17.992], [3.185, 1.127, 19.097], [3.181, 3.658, 17.84], [5.2, 1.751, 23.898], [5.201, 3.19, 22.37], [5.205, 8.436, 22.369], [1.696, 6.996, 23.898], [6.952, 9.848, 21.887], [10.447, 5.85, 23.474], [6.957, 9.506, 19.835], [1.701, 3.386, 20.147], [1.703, 3.188, 22.368], [3.449, 5.85, 23.475], [0.934, 5.961, 16.314], [8.7, 1.751, 23.898], [6.953, 4.596, 21.889], [10.317, 9.601, 19.761], [4.608, 6.15, 19.002], [10.123, 9.824, 16.101], [8.679, 2.95, 15.334], [6.662, 9.963, 14.281], [9.641, 0.424, 12.577], [8.812, 7.024, 13.659], [6.875, 1.686, 14.783], [9.06, 2.808, 13.195], [7.672, 4.941, 14.717], [8.931, 7.82, 15.818], [2.601, 4.716, 15.805], [6.922, 8.236, 18.268], [2.956, 10.152, 12.38], [10.497, 3.34, 18.091], [5.452, 6.388, 14.128], [2.951, 2.74, 14.568], [3.492, 8.299, 13.83], [3.534, 9.752, 15.848], [5.507, 8.892, 15.928], [6.541, 6.228, 16.631]]}, "structure_after_r2SCAN": {"cell_angstrom": [10.5, 10.5, 29.0], "elements": "Si O O O O Si Si O O O Si O Si O O Si Si O Si Si O O O O O O O Si O O Si O O O O O O O Si O Si Si O O Si O Si O O O O Si O O O O Si O O O Si O O Si O O Si O O Si Si Si O Hf Hf O O O O O O O O Hf O Hf O O O O O Hf O Hf O Hf O O O O O Hf Hf O O Hf Hf O O O O O Hf Hf O O O O Hf Hf O O O O Hf Hf O O O O Hf Hf O O Hf Hf O Hf Hf O O O Hf O Y Y Y Y Sr O O O O Y O Sr O O O O Y O O", "tags": "0000010110110111001010101011001011000011011001010110110111100001101001002212221211111122212121211221211122121112221111221221121112222221122122111111111111111111111", "positions_angstrom": [[2.89, 8.423, 5.672], [7.888, 6.806, 6.02], [8.286, 2.009, 6.999], [9.665, 8.575, 5.524], [4.387, 8.602, 5.097], [9.623, 3.57, 11.965], [6.776, 9.222, 8.554], [4.24, 3.617, 9.571], [0.519, 4.358, 12.4], [8.072, 8.752, 7.69], [1.344, 1.872, 14.693], [1.146, 6.899, 12.037], [1.938, 3.24, 6.739], [7.133, 0.044, 9.401], [0.029, 9.176, 11.362], [9.557, 5.285, 9.658], [1.843, 8.073, 8.213], [3.144, 2.26, 6.26], [0.601, 7.813, 10.808], [1.388, 6.0, 6.214], [5.863, 1.964, 10.478], [4.971, 0.527, 5.507], [9.885, 2.214, 10.986], [1.742, 9.541, 5.315], [4.908, 4.1, 15.237], [8.966, 5.626, 8.208], [10.147, 6.745, 10.04], [5.998, 5.307, 15.13], [0.643, 9.047, 7.672], [0.4, 2.81, 6.435], [0.287, 2.392, 9.656], [2.182, 4.626, 5.976], [4.553, 7.257, 11.619], [9.969, 8.208, 17.872], [7.006, 9.18, 5.262], [5.868, 2.868, 5.951], [1.496, 6.551, 7.745], [10.315, 5.756, 5.916], [4.059, 6.912, 13.199], [6.337, 8.08, 9.667], [8.16, 8.385, 6.095], [6.416, 0.474, 10.822], [7.36, 0.471, 12.064], [10.125, 0.452, 6.044], [8.85, 5.644, 6.585], [1.828, 2.271, 10.311], [0.329, 9.528, 6.134], [1.899, 8.169, 9.817], [4.987, 1.571, 8.011], [8.83, 4.732, 11.049], [2.972, 5.566, 13.15], [9.874, 1.693, 7.016], [10.392, 3.934, 9.288], [5.189, 9.864, 11.069], [2.157, 7.042, 5.237], [6.852, 8.252, 12.409], [5.786, 8.267, 11.225], [2.317, 4.909, 10.644], [8.821, 9.766, 14.105], [5.635, 9.435, 7.427], [4.702, 1.822, 6.418], [6.578, 3.609, 8.313], [3.113, 8.473, 7.289], [1.744, 5.393, 12.09], [0.342, 3.083, 15.03], [1.97, 3.516, 8.324], [2.663, 3.605, 9.774], [10.328, 1.296, 8.501], [8.047, 4.34, 6.121], [5.473, 2.689, 9.102], [7.188, 3.207, 6.843], [5.518, 9.542, 5.813], [3.088, 1.827, 21.834], [10.087, 0.357, 23.227], [1.397, 7.138, 17.218], [6.583, 1.827, 21.838], [4.832, 4.314, 23.603], [4.838, 6.756, 23.654], [4.505, 3.152, 19.879], [4.839, 9.564, 23.6], [4.314, 1.196, 16.46], [8.845, 5.51, 18.391], [8.163, 0.112, 19.31], [3.231, 9.62, 19.543], [4.396, 0.323, 13.844], [10.092, 4.422, 19.444], [10.084, 4.355, 21.646], [10.082, 7.078, 21.841], [10.092, 9.606, 21.642], [8.84, 1.108, 16.447], [1.34, 9.561, 23.598], [4.767, 7.26, 17.448], [3.085, 4.356, 21.648], [3.029, 4.565, 19.466], [10.085, 1.83, 21.84], [8.493, 1.82, 18.366], [1.387, 8.718, 19.933], [3.086, 7.076, 21.844], [8.333, 4.314, 23.602], [1.287, 8.658, 15.885], [6.59, 7.074, 21.835], [1.344, 1.986, 18.016], [8.17, 7.092, 17.525], [1.291, 5.688, 18.933], [1.34, 1.503, 23.65], [3.088, 0.357, 23.225], [4.815, 1.972, 18.314], [8.331, 6.759, 23.661], [8.358, 8.214, 20.022], [6.687, 2.409, 17.77], [8.636, 3.036, 19.987], [3.092, 9.601, 21.643], [6.586, 5.608, 23.23], [8.334, 2.944, 22.129], [0.033, 0.514, 18.511], [5.213, 0.244, 19.158], [3.224, 6.463, 16.341], [1.493, 0.997, 16.089], [6.584, 0.359, 23.229], [8.335, 8.194, 22.126], [4.793, 8.394, 20.036], [1.333, 4.311, 23.602], [8.339, 9.567, 23.594], [0.964, 0.82, 13.498], [4.786, 2.057, 14.819], [1.335, 8.192, 22.126], [3.2, 8.631, 17.784], [2.824, 0.926, 18.823], [2.851, 3.462, 17.614], [4.833, 1.508, 23.656], [4.834, 2.947, 22.128], [4.838, 8.192, 22.127], [1.329, 6.753, 23.656], [6.586, 9.604, 21.645], [10.081, 5.607, 23.232], [6.597, 9.368, 19.627], [1.322, 3.139, 19.885], [1.336, 2.945, 22.126], [3.082, 5.606, 23.234], [0.692, 5.812, 16.051], [8.333, 1.507, 23.656], [6.587, 4.352, 21.647], [9.989, 9.402, 19.553], [4.231, 5.944, 18.83], [9.913, 9.709, 16.03], [8.508, 2.897, 15.256], [6.548, 9.876, 14.302], [9.506, 0.336, 12.485], [8.576, 6.939, 13.639], [6.7, 1.62, 14.66], [8.888, 2.803, 13.107], [7.474, 4.865, 14.632], [8.506, 7.807, 15.752], [2.397, 4.577, 15.598], [6.572, 8.126, 18.075], [2.821, 10.102, 12.211], [10.107, 3.127, 17.839], [5.345, 6.343, 14.002], [2.772, 2.623, 14.351], [3.317, 8.233, 13.675], [3.294, 9.619, 15.651], [5.254, 8.794, 15.802], [6.244, 6.07, 16.55]]}, "run_times": ["melt and quench of 2 cells with the learned potential PET-MAD, 64 runs (163 atoms): 2,223 to 6,086 s each on 4 vCPUs (AMD EPYC, Intel Xeon).", "r²SCAN relaxation, 128 runs (163 atoms): 107 to 1,267 s each on 16 vCPUs (AMD EPYC, Intel Xeon).", "HSE06 single point, 4 runs (163 atoms): 440 to 743 s each on 16 vCPUs (AMD EPYC)."]}